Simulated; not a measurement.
{"formula": "Ru4Al3B2", "space_group": "P4/mmm", "property": "optical response and colour of a metal", "method": {"name": "r²SCAN", "program": "dft", "known_error": "In our tests on 21 metals, its reflectance near 633 nm missed the measured one by 4 percentage points in the median, but by 19 to 28 in copper, TiN and AuAl₂, and in an earlier test by 38 in VN."}, "notes": ["The spectrum is that of independent particles, without local fields or spin–orbit coupling. The free electrons' damping isn't calculated, but taken as 0.1 eV. The transitions between bands are smeared by 0.1 eV, and their lifetimes, which would smooth peaks and dips, are left out.", "A reflectance is a flat surface's at normal incidence, and the colour is that of its mirror reflection in daylight. They and ε are means over polarisations. The film is free-standing and has that mean ε, and the sunlight is AM1.5G. The sphere is far smaller than the wavelength, and a value for a range is a mean over photon energy.", "The lowest plasmon is taken as the first energy at which ε₁ rises through zero with an ε₂ under 2, or under 5 if that zero is sharp. The strongest peak of energy loss can lie far higher. Over 8 eV ε₁ often grazes zero, so the plasmon can be many eV wide, and another zero could have counted. Its energy hasn't been tested against measurement."], "structure": {"cell": {"a": 8.483, "c": 2.926}, "sites": [["Ru", "4j", 0.3239, 0.3239, 0], ["Ru", "4l", 0.2551, 0, 0], ["Al", "1b", 0, 0, 0.5], ["Al", "1d", 0.5, 0.5, 0.5], ["Al", "4o", 0.1536, 0.5, 0.5], ["B", "4k", 0.1941, 0.1941, 0.5]], "relaxed_in": "r²SCAN", "starting_structure": "a calculated one from the Materials Project"}, "values": {"unscreened_plasma_energy_of_free_electrons_eV": 3.36, "least_unscreened_plasma_energy_over_polarisations_eV": 2.83, "polarisation_of_plasmon_and_onset": "along c", "lowest_plasmon_eV": 23.48, "interband_onset_eV": null, "reflectance_percent": {"450 nm": 42, "550 nm": 42, "633 nm": 45, "650 nm": 46}, "permittivity_at_633_nm": {"ε1": 6.2, "ε2": 16}, "interband_ε2": {"0.5 eV": 29, "0.75 eV": 24, "1 eV": 17, "1.25 eV": 15, "1.5 eV": 18, "2 eV": 15, "3 eV": 15, "5 eV": 11}, "colour_CIELAB": {"L*": 71, "a*": 1, "b*": 1, "C*": 2}, "sunlight_absorbed_by_an_opaque_piece_percent": 52, "daylight_through_a_10_nm_film_percent": 30, "width_of_hyperbolic_range_eV": 0.0, "absorption_of_a_small_sphere_in_water_um2_per_um3": {"400 to 700 nm": 11, "700 to 1350 nm": 5.3}, "mean_interband_ε2_from_800_to_2500_nm": 19}, "ground_state": {"method": "r²SCAN", "program": "dft", "energy_above_hull_meV_per_atom": 0, "magnetic_order": "none"}, "notes_on_the_results": {"notes": ["The DFT code found the electrons' ground state again for the spectrum, with its own PAW datasets, at the structure that an earlier build had relaxed. The spectrum's ε₁ includes, at each photon energy, the part from the empty bands above those that are summed, and from the atoms' cores where their datasets allow that.", "The free electrons' plasma energy is 3.36 eV (2.8 across c and 4.2 along c). The plasmon is given for light polarised along c, where the crystal conducts best. That polarisation's ε₁ first rises through zero at 0.93 eV, but with an ε₂ of 6.5 that is too damped to count as a plasmon. The lowest zero that is sharp, or has little loss, is the plasmon at 23.48 eV.", "Up to 8 eV, the mean ε₂ of the transitions between bands has a local peak of 20 at 1.6 eV. For light polarised along c, the ε₂ of the transitions between bands is already over 1 at 0.3 eV, the lowest energy that is looked at, so no onset is given. A clear window, in which it stays under 1 just above the plasmon, is looked for only where the plasmon lies under 5 eV.", "At 633 nm, depending on the polarisation, it reflects 42% across c and 49% along c, a contrast of 6 points by the unrounded values.", "Between 0.5 and 5 eV, a small sphere of it in water absorbs with its most prominent peak at 0.88 eV, where its cross-section for each volume is 7.1 μm² per μm³ and ε is −2.8 + 6.3i for the polarisation that absorbs most. By 5 eV that cross-section has risen further, to 41. The sphere's plasmon needs ε₁ near −3.5 and a small ε₂.", "From 0.66 eV to 0.74 eV, ε₁ is negative for one polarisation and positive for another. But to count as hyperbolic it has to be larger in size than ε₂ in both, and no such range is 0.05 eV wide. Within that stretch it comes nearest at 0.69 eV, where ε is 0.71 + 38i across c and −20 + 8.4i along c."]}, "run_times": {"this_property": ["r²SCAN single point with independent-particle optics (18 atoms, 288 k-points, 111 empty bands, k·p interpolation between 144 of the k-points): 78 s on 16 vCPUs (Intel Xeon)."]}}